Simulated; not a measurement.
{"formula": "LiBa2Si3", "space_group": "Fddd", "property": "refractive index and optical absorption", "method": {"name": "r²SCAN by independent particles, moved to HSE06's gap, without excitons, local fields, phonons or spin–orbit coupling", "program": "dft", "known_error": "In our tests on 54 crystals with direct gaps over 1.2 eV, it missed the refractive index measured below the gap by 3% on average, while Abbe numbers were about a quarter too high, and absorption near the edge was often only half the measured."}, "notes": ["Coordinates of k are in the reciprocal axes of the conventional cell."], "caution": "Some of these results are doubtful; see the notes after them.", "structure": {"origin_choice": 2, "cell": {"a": 8.743, "b": 15.2, "c": 19.535}, "sites": [["Li", "16f", 0.125, 0.2926, 0.125], ["Ba", "16g", 0.125, 0.125, 0.0007], ["Ba", "16g", 0.125, 0.125, 0.4997], ["Si", "16f", 0.125, 0.4677, 0.125], ["Si", "32h", 0.1112, 0.2966, 0.8788]], "relaxed_in": "r²SCAN", "starting_structure": "a calculated one from the Materials Project"}, "values": {"refractive_index_at_long_wavelengths": 4.43, "electronic_permittivity": 19.6, "refractive_index_at_589_nm": 3.41, "refractive_index_at_589_nm_by_polarisation": {"along a": 3.48, "along b": 3.23, "along c": 3.54}, "birefringence_at_long_wavelengths": 0.821, "birefringence_at_589_nm": 0.316, "abbe_number": null, "onset_of_direct_absorption_at_1_per_μm_eV": 0.42, "onset_above_band_gap_eV": 0.08, "onset_of_direct_absorption_at_10_per_μm_eV": 0.82, "direct_absorption_at_589_nm_per_μm": 30, "efficiency_of_an_ideal_solar_cell_0.5_μm_thick_by_direct_absorption_percent": 6.8}, "ground_state": {"method": "r²SCAN", "program": "dft", "energy_above_hull_meV_per_atom": 0, "magnetic_order": "none"}, "notes_on_the_results": {"notes": ["Every transition is moved up by 0.11 eV, which makes the least direct gap 0.36 eV, as in HSE06. That is also its band gap, to within 0.02 eV.", "The transition across r²SCAN's least direct gap, at a point near k = (0, 0, 0.33), is forbidden or nearly so: its Kane energy 2|p|²/m is under 0.01 eV. The first transition at that point whose mean Kane energy is 1 eV or more lies 1.24 eV higher.", "Some polarisation reaches 1 per μm at 0.39 eV, and at 0.65 eV all of them do, a spread of 0.26 eV. By axis, it is first reached at 0.65 eV along a, 0.41 eV along b and 0.39 eV along c.", "Up to 7 eV, the mean ε₂, smoothed, has peaks of 16 at 1.1 eV and 13 at 3.6 eV.", "Light of 589 nm lies above the direct gap, so the index there is the real part of a complex one, which we haven't tested and which can change fast with the wavelength. The mean index rises by 0.0575 from 656 to 486 nm, for an Abbe number of 42.0, which doesn't count, since the crystal absorbs at or near those wavelengths.", "Sunlight (AM1.5G) offers 68.0 mA/cm² above the band gap of 0.34 eV, of which a film 500 nm thick on a mirror, with no reflection at its front, absorbs 67.0. With only the radiative loss of a perfect absorber with that gap, a film's efficiency would be 6.8%.", "The onsets share the error of HSE06's gap. In our tests on 27 semiconductors to which it gave under 1 eV, HSE06 missed the measured gap by 0.2 eV on average.", "The remaining notes are on the crystal's structure and ground state.", "Learned potentials relaxed some other structures of this formula and put them higher, and DFT didn't calculate them, so one may still be lower.", "In r²SCAN, a gap as narrow as this crystal's is often half the real one, or less."]}, "run_times": {"this_property": ["HSE06 single point with band energies, 3 runs (24 atoms, 3×3×3 k-mesh): from 36 s (bands at 6 k-points) to 41 s (bands at 8 k-points) on 32 vCPUs (AMD EPYC), summing to 1.9 min.", "r²SCAN single point with independent-particle optics, 2 runs (24 atoms, 4×4×4 k-mesh): 18 s (1 k-point for the optics, 71 empty bands) and 9.4 min (156 empty bands) on 16 vCPUs (AMD EPYC).", "Together these used 3.6 vCPU-hours."]}}